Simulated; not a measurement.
{"formula": "Zn2SeS", "space_group": "P3m1", "property": "point defect", "of": {"defect": "Se on S's site"}, "method": {"name": "HSE06 supercell at one k-point, with the atoms held where r²SCAN left them after a search in PBEsol, and corrected for its size", "program": "VASP 6.6.1, with our DFT code for the band gap and the permittivities, and pydefect 0.10.1 for the correction", "known_error": "This sort of defect wasn't checked systematically, but donors' levels deeper than 0.1 eV were 0.3 eV from measured ones on average, and anion vacancies' 0.5 eV."}, "notes": ["Charges from +2 to −2 were calculated, in a supercell of 48 atoms whose images lie 10.1 Å apart. There, at one mean-value k-point, away from Γ, VASP relaxed 14 defect structures with PBEsol, and then, with r²SCAN, the best at each charge that the defect held. A relaxation stops, often at its first step in the second functional, once it is predicted to gain under 4 meV more in the first or 8 meV in the second, and that gain is counted. One that runs out of steps may have up to 50 meV left. The size correction (after Kumagai and Oba) uses a static permittivity of 8.7 to 9.2 by axis.", "VASP then ran HSE06 on one of the defect's structures and on the perfect cell, with the atoms held. Those are the states that were stable in r²SCAN or might become so, and the hybrid hasn't tested any other charge. The valence-band top is the perfect cell's highest level, moved by r²SCAN's step from its k-point to the true top, and the gap of 2.7 eV is HSE06's by our DFT code.", "An electron that might trap itself beside it wasn't sought. Only the nearest neighbours are listed, so longer bonds may be left out.", "The remaining notes are on the crystal's structure and ground state.", "The gap in r²SCAN is typically 20 to 30% too narrow, by our tests."], "caution": "Some of these results are doubtful; see the notes after them.", "values": {"host_band_gap_eV": 2.66, "stable_charges": [0], "transition_levels": []}, "structure": {"cell": {"a": 3.903, "c": 6.411}, "sites": [["Zn", "1a", 0, 0, 0], ["Zn", "1b", "1/3", "2/3", 0.4775], ["Se", "1a", 0, 0, 0.6166], ["S", "1b", "1/3", "2/3", 0.1136]], "relaxed_in": "r²SCAN", "starting_structure": "a calculated one from the Open Quantum Materials Database"}, "ground_state": {"method": "r²SCAN", "program": "our DFT code", "energy_above_hull_meV_per_atom": 16, "magnetic_order": "none"}, "notes_on_the_results": {"notes": ["The defect is neutral at every Fermi level, with no level found in the gap. No positive state was found to be stable in the gap. No negative state was found to be stable in the gap.", "Counting from the valence-band top, the study from r²SCAN's energies, in the same gap, has no level in the gap.", "At a charge of 0, it has 4 Zn at 2.43 to 2.46 Å, where S had 4 Zn at 2.33 to 2.37 Å.", "HSE06 often makes so wide a gap too narrow, by a few tenths of an eV or, in the widest, by over 2 eV, so levels may lie further from one edge or both than is given, and one just inside the true gap may be missed.", "The remaining notes are on the crystal's structure and ground state.", "Another structure of this formula, one from the Materials Project in space group P-4m2, lies 6 meV per atom below the crystal."]}, "run_times": {"this_property": ["Our DFT code, r²SCAN single point (4 atoms, 144 k-points): 4 s on 4 vCPUs (AMD EPYC).", "Our DFT code, HSE06 single point (4 atoms, 144 k-points): 11 s on 16 vCPUs (AMD EPYC).", "Our DFT code, r²SCAN single point with band energies (4 atoms, 288 k-points, bands at 4 k-points): 7 s on 4 vCPUs (AMD EPYC).", "Our DFT code, r²SCAN DFPT Γ-point phonons, permittivity and Born charges with their ground state (4 atoms, 240 k-points, further k-points of its own for the field's response): 36 s on 4 vCPUs (AMD EPYC).", "pydefect, finite-size charge corrections, 14 runs: 2 to 4 s each on 4 vCPUs (AMD EPYC), summing to 41 s.", "Its runs, timed or not, include those on the perfect crystal, and the semilocal search for the defect's structures."]}}